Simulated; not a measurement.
{"formula": "Sr2Mg3In", "space_group": "R-3m", "property": "orbital make-up of the electronic states", "method": {"name": "r²SCAN, with Löwdin's projections of the states", "program": "our DFT code", "known_error": "In our tests on 61 crystals, our DFT code and VASP agreed within 0.05 eV on a centre and 1 point on a share nine times in ten, but another choice of orbitals often changes a share by 10 to 60% of itself, and typically moves a centre by 0.1 eV, or by 0.3 for an early metal's d and 0.7 for a metal's p."}, "notes": ["Our DFT code projects the states on free atoms' orbitals, made orthogonal by Löwdin's method, and our own script averages over energy, so counts and shares are approximate.", "A shell's centre is the mean energy of the middle 80% of its filled states, over all its element's atoms, and its marks are the means around their 10% and 90% points. Its count includes its share of the bonds, so a formally empty shell has one too.", "Energies are from the Fermi level, and states are counted down to −17 eV. A shell may have gaps between its marks, so its centre is a mean and needn't be a level. Weight in a distant band can pull a mark far out, and the centre too.", "Densities of states are of both spins, and are converged to about 5%, except beside narrow peaks and in dips. Those at the Fermi level are averaged over about 0.1 eV, so beside a steep edge they take in its tail.", "The rest of the states lies in shells that aren't named, such as most elements' outer s, or in no orbital, as between the atoms. Most metals' empty p shells aren't projected on, so their neighbours' counts and shares take in part of that weight.", "The empty d shell of Sr is projected on for the shares, and not for the counts.", "The d shell of Sr is wide enough to take in part of the neighbours' states, so its weight at the Fermi level can be too high.", "These states are calculated without spin–orbit coupling, which would split In 5p."], "structure": {"cell": {"a": 6.304, "c": 15.748}, "sites": [["Sr", "6c", 0, 0, 0.3731], ["Mg", "9d", 0.5, 0, 0.5], ["In", "3a", 0, 0, 0]], "relaxed_in": "r²SCAN", "starting_structure": "a calculated one from the Alexandria database"}, "values": {"filled_shells": {"In 5s": {"electrons_per_atom": 1.7, "centre_eV": -5.31, "lower_mark_eV": -6.4, "upper_mark_eV": -2.1}, "In 5p": {"electrons_per_atom": 3.5, "centre_eV": -1.76, "lower_mark_eV": -3.9, "upper_mark_eV": -0.4}}, "states_at_the_fermi_level_per_eV_per_atom": 0.64, "mean_states_per_eV_per_atom_in_ranges_from_the_fermi_level": {"−1.5 to 0 eV": 0.55, "−0.3 to 0 eV": 0.72, "0 to 0.3 eV": 0.58, "0 to 1.5 eV": 0.6}, "shares_at_the_fermi_level_percent": {"Sr 4d": 49, "In 5p": 16, "In 5s": 1, "the rest": 35}, "states_at_the_fermi_level_per_eV_per_atom_of_its_element": {"Sr 4d": 0.93, "In 5s": 0.043, "In 5p": 0.6}}, "ground_state": {"method": "r²SCAN", "program": "our DFT code", "energy_above_hull_meV_per_atom": 16, "magnetic_order": "none"}, "notes_on_the_results": {"notes": ["Within 1.5 eV of the Fermi level the density of states, per eV and atom and averaged over about 0.1 eV, is highest (0.75) at −0.20 eV. Within 1.5 eV of the Fermi level it is lowest (0.32) at −1.40 eV."]}, "run_times": {"this_property": ["Our DFT code, r²SCAN single point with density of states, 2 runs (6 atoms, 7×7×7 k-mesh, 13×13×13 k-mesh for the density of states): 9 to 12 s each on 16 vCPUs (AMD EPYC).", "Of these, the runs added for the analysis of the shells (methods run: r²SCAN) used 2.4 vCPU-minutes.", "Of these, the runs added for the analysis of the Fermi level (methods run: r²SCAN) used 3.2 vCPU-minutes.", "A calculation may also rest on runs that weren't added for it."]}}